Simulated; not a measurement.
{"formula": "Li4LaCu3F12", "space_group": "Im-3", "property": "magnetic ground state among collinear orders", "method": {"name": "r²SCAN", "program": "dft", "known_error": "On oxides and halides that come out as metals without a U in our tests, it told rightly whether a magnet has a net moment or is an antiferromagnet in 25 of 44, and gave moments to 32 of 38 that have no magnetic order. Its competing phases and elements may have used any of our builds. Put on one zero, their energies agreed within 0.13 meV per atom in nine of ten, but about one magnetic run in fifty ended in another state."}, "notes": ["The moments are spins alone, and a site's is that within a sphere whose radius is about 0.4 of its atom's shortest bond.", "Without a U, r²SCAN can turn an insulating oxide or halide with moments into a metal.", "r²SCAN can give a metal moments that are too large, or that the real one lacks, and can choose the wrong order."], "caution": "Some of these results are doubtful; see the notes after them.", "values": {"magnetic_order": "ferromagnetic", "kind_of_order_is_decided_in_this_method": false, "net_moment_μB_per_formula_unit": 2.0, "magnetisation_T": 0.11, "site_moments_μB": {"Cu": 0.55, "F": 0.03}, "spin_polarisation_at_fermi_level_percent": -100, "whole_band_gap_of_the_insulating_spin_eV": 4.74, "list_of_orders": [{"order": "parallel spins", "energy_meV_per_magnetic_atom": 0}, {"order": "spins opposed in all of the Cu–Cu pairs at 3.72 Å", "energy_meV_per_magnetic_atom": 0.1}, {"order": "spins opposed in 2/3 of the Cu–Cu pairs at 3.72 Å", "energy_meV_per_magnetic_atom": 0.3}, {"order": "spins opposed in 1/3 of the Cu–Cu pairs at 3.72 Å", "energy_meV_per_magnetic_atom": 0.4}]}, "structure": {"cell": {"a": 7.431}, "sites": [["Li", "8c", 0.25, 0.25, 0.25], ["La", "2a", 0, 0, 0], ["Cu", "6b", 0, 0.5, 0.5], ["F", "24g", 0, 0.1736, 0.2997]], "relaxed_in": "r²SCAN", "starting_structure": "a calculated one from the Alexandria database"}, "ground_state": {"method": "r²SCAN", "program": "dft", "energy_above_hull_meV_per_atom": 27}, "notes_on_the_results": {"notes": ["By their coarse meshes of k-points, the list's energies can be several meV off.", "The polarisation is averaged over about 0.1 eV, and is negative since it favours the minority spin.", "The magnetic order is undecided, since the lowest states are too close to rank with confidence. One of them has opposed spins and no net moment, and the values are for another.", "This is the lowest state found from five collinear starts. The list's distances and energies, per Cu, are from rougher runs with fewer k-points, on the structure relaxed from parallel spins. With the full k-points, and relaxed only where that promised a gain, the best other state lies 0.1 meV per Cu higher. The list leaves out the state without moments, which lies at +329.", "The ground state's Fermi level lies less than 0.1 eV above a gap of about 1.8 eV, with 1 electron between them for every 20 atoms, and less than 0.1 eV below a gap of about 2.8 eV, with 2 holes between them for every 20 atoms. A functional without exact exchange, or a high symmetry, can spread out a carrier that the real crystal traps. It is a half-metal, with its gap in the majority spin."]}}